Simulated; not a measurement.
{"formula": "CsAsBrF3", "space_group": "P-1", "property": "band gap under pressure", "method": {"name": "r²SCAN, from cells of slightly less and more volume with the shape and atoms relaxed, at 0 K", "program": "dft", "known_error": "In our tests of r²SCAN on nine mostly stiff crystals without moments, the gap's dE/d ln V was on average 1.0 eV from the measured one and its dE/dP 7 meV per GPa, though a soft crystal's error per GPa can be many times that."}, "notes": ["The remaining notes are on the crystal's structure and ground state.", "The gap of a halide in r²SCAN is typically 25 to 35% too narrow, by our tests."], "caution": "Some of these results are doubtful; see the notes after them.", "structure": {"cell": {"a": 4.91, "b": 8.19, "c": 8.865, "alpha": 115.59, "beta": 97.34, "gamma": 107.05}, "sites": [["Cs", "2i", -0.0029, 0.3331, 0.1751], ["As", "2i", 0.34, 0.1476, 0.7111], ["Br", "2i", 0.5041, 0.7897, 0.5861], ["F", "2i", 0.2709, 0.7411, 0.1972], ["F", "2i", 0.3023, 0.1305, 0.9034], ["F", "2i", 0.328, 0.3852, 0.8056]], "relaxed_in": "r²SCAN", "starting_structure": "a calculated one from the Open Quantum Materials Database"}, "values": {"gap_slope_with_pressure_meV_per_GPa": null, "gap_slope_with_log_volume_eV": null, "least_direct_gap_slope_with_log_volume_eV": null, "hydrostatic_bulk_modulus_GPa": null}, "ground_state": {"method": "r²SCAN", "program": "dft", "energy_above_hull_meV_per_atom": 0, "band_gap_eV": 4.58, "magnetic_order": "none"}, "notes_on_the_results": {"notes": ["Under pressure the cell's shape doesn't follow smoothly, so the numbers that follow may be far off, and don't count as results. With 2% less and more volume (steps of 0.02 in ln V), and the shape and atoms relaxed, the pressure changes by +0.29 and −0.19 GPa, which is a bulk modulus of 12.1 GPa. Each 1% of volume changes a by 1.16%, b by 0.61% and c by −0.10%, and the angles too. The r²SCAN gap changes by +15 meV when squeezed and by −24 meV when stretched. Those make no single slope. The squeezed side alone gives a dE/d ln V of −0.75 eV and the stretched side −1.19, and neither counts as a result. The least direct gap changes by +27 meV when squeezed and by −53 meV when stretched. Those make no single slope. The squeezed side alone gives a dE/d ln V of −1.34 eV and the stretched side −2.63, and neither counts as a result.", "Its elastic constants didn't settle whether the structure is mechanically stable, and these results are for it with its symmetry kept.", "The remaining notes are on the crystal's structure and ground state.", "Started from a learned potential's guess instead, DFT relaxes the crystal into another form, with space group C2/m and 23.91 Å³ per atom, which is 5 meV per atom lower."]}, "run_times": {"this_property": ["r²SCAN relaxation in a fixed cell, 11 runs (12 atoms, 144 k-points): from 20 s (3 steps) to 37 s (5 steps) on 16 vCPUs (Intel Xeon), summing to 5.5 min.", "r²SCAN single point with band energies, 3 runs (12 atoms, 45 k-points, bands at 86 k-points): 10 to 11 s each on 16 vCPUs (Intel Xeon), summing to 31 s.", "Together these used 97 vCPU-minutes."]}}